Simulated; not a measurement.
{"formula": "AgPS", "space_group": "Pnma", "property": "point defect", "of": {"defect": "Se on S's site"}, "method": {"name": "r²SCAN supercell at one k-point, searched from several starting structures in PBEsol, corrected for its size, and set against HSE06's band edges", "program": "VASP 6.6.1, with our DFT code for the band edges and the permittivity, and pydefect 0.10.1 for the correction"}, "notes": ["Charges from +2 to −2 were calculated, in a supercell of 72 atoms whose images lie 11.8 Å apart. There, at one mean-value k-point, away from Γ, VASP relaxed 15 defect structures with PBEsol, and then, with r²SCAN, the best at each charge that the defect held. A relaxation stops, often at its first step in the second functional, once it is predicted to gain under 4 meV more in the first or 8 meV in the second, and that gain is counted. One that runs out of steps may have up to 50 meV left. The size correction (after Kumagai and Oba) uses a static permittivity of 9.6 to 10.6 by axis, from our DFT code's perturbation theory with r²SCAN. That functional gives this crystal a direct gap of only 0.49 eV, so the permittivity is a rough one, from a coarse k-mesh that avoids the points of high symmetry.", "An electron that might trap itself beside it wasn't sought. Only the nearest neighbours are listed, so longer bonds may be left out.", "The remaining notes are on the crystal's structure and ground state.", "r²SCAN puts Cu's and Ag's filled d levels too high, so such a compound's gap is typically 0.6 to 1.1 eV too narrow, and can close."], "caution": "Some of these results are doubtful; see the notes after them.", "structure": {"cell": {"a": 11.992, "b": 3.541, "c": 5.878}, "sites": [["Ag", "4c", 0.1468, 0.25, 0.0913], ["P", "4c", 0.0013, 0.25, 0.3739], ["S", "4c", 0.3428, 0.25, 0.2666]], "relaxed_in": "r²SCAN", "starting_structure": "a calculated one from the Alexandria database"}, "values": {"host_band_gap_eV": 0.89, "stable_charges": [0], "transition_levels": [], "formation_energy_with_fermi_level_at_valence_band_top_eV": {"0": 0.15}, "formation_energy_with_fermi_level_in_mid_gap_eV": 0.15, "growth_for_these_energies": {"favours_the_defect": "most", "chemical_potentials_from_elements_at_0_K_eV": {"Se": -0.4, "S": -0.51}, "in_equilibrium_with": ["the phases into which the crystal would decompose, in its place", "elemental Ag", "solid Ag₃P₁₁ from the Materials Project", "solid Ag₃PS₄ from the Materials Project", "solid Ag₂Se from the Materials Project"]}}, "ground_state": {"method": "r²SCAN", "program": "our DFT code", "energy_above_hull_meV_per_atom": 35, "magnetic_order": "none"}, "notes_on_the_results": {"notes": ["Aligned by the mean electrostatic potential, HSE06's valence-band top lies 0.37 eV below r²SCAN's, and its conduction-band bottom 0.14 eV above r²SCAN's, whose gap is 0.37 eV with the supercell's settings. Unless it is said below, a deep level stays put while those edges move, so its depth changes by that edge's shift.", "The defect is neutral at every Fermi level, with no level in the gap.", "At a charge of 0, it has 1 P at 2.23 Å and 3 Ag at 2.65 to 2.69 Å, where S had 1 P at 2.07 Å and 3 Ag at 2.57 to 2.61 Å.", "These energies put the crystal 35 meV per atom above its competing phases of other formulas, so it is taken as level with them, which narrows the chemical potentials' range or fixes them."], "on_the_method": {"known_error": "This sort of defect wasn't checked systematically, but donors' levels deeper than 0.1 eV were 0.4 eV from measured ones on average, and anion vacancies' 0.6 eV; formation energies were 0.5 eV off for Schottky and Frenkel pairs, nearly all in halides, and a like calculation of neutral oxygen vacancies was 0.8 eV off."}}, "run_times": {"this_property": ["Our DFT code, r²SCAN single point (12 atoms, 48 k-points): 8 s on 4 vCPUs (AMD EPYC).", "Our DFT code, HSE06 single point with band energies (12 atoms, 64 k-points, bands at 1 k-point): 65 s on 16 vCPUs (AMD EPYC).", "Our DFT code, HSE06 single point (12 atoms, 64 k-points): 46 s on 16 vCPUs (AMD EPYC).", "Our DFT code, r²SCAN single point with band energies (12 atoms, 120 k-points, bands at 4 k-points): 10 s on 4 vCPUs (AMD EPYC).", "Our DFT code, r²SCAN DFPT permittivity and Born charges with their ground state (12 atoms, 30 k-points): 1.8 min on 16 vCPUs (AMD EPYC).", "Our DFT code, r²SCAN DFPT Γ-point phonons with their ground state (12 atoms, 30 k-points): 6.3 min on 16 vCPUs (AMD EPYC).", "pydefect, finite-size charge corrections, 12 runs: 2 to 3 s each on 4 vCPUs (AMD EPYC), summing to 34 s.", "Its runs, timed or not, include those on the perfect crystal, and any on an element, but not those behind its hull of competing phases."]}}